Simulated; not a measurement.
{"formula": "BaOs2Si2", "space_group": "Fddd", "property": "plasma frequency and Fermi velocity", "method": {"name": "r²SCAN", "program": "The DFT code and BoltzTraP2 26.3.1", "known_error": "In our tests on 28 metals, its plasma frequencies missed the measured ones by 13% in the median and were mostly too high, most of all in the magnets Fe and FeSn, at 1.7 and 2.6 times the measured."}, "notes": ["BoltzTraP2 interpolated the bands from 1201 irreducible k-points. The sums over the Fermi surface are at 300 K, without spin–orbit coupling. The plasma frequency is Drude's, unscreened. All electrons are taken to have one mean free path λ, which isn't calculated. Correlations that make electrons heavier are left out."], "values": {"plasma_frequency_eV": 2.3, "rms_fermi_velocity_1e5_m_per_s": 4.05, "resistivity_times_mean_free_path_1e-16_ohm_m2": 40.2, "lowest_plasma_frequency_eV": 1.87, "highest_plasma_frequency_eV": 2.89, "resistivity_times_mean_free_path_along_best_axis_1e-16_ohm_m2": 25.2, "resistivity_times_mean_free_path_along_worst_axis_1e-16_ohm_m2": 59.3}, "structure": {"origin_choice": 2, "cell": {"a": 6.49, "b": 10.366, "c": 12.191}, "sites": [["Ba", "8a", 0.125, 0.125, 0.125], ["Os", "16g", 0.125, 0.125, 0.4994], ["Si", "16f", 0.125, 0.4489, 0.125]], "relaxed_in": "r²SCAN", "starting_structure": "a calculated one, made by putting other elements into a structure from the Materials Project or the Crystallography Open Database and relaxing it with the learned potential PET-OMat"}, "ground_state": {"method": "r²SCAN", "program": "dft", "energy_above_hull_meV_per_atom": 0, "magnetic_order": "none"}, "notes_on_the_results": {"notes": ["The plasma frequency is 2.89 eV along b, 2.02 along a and 1.87 along c, with a root mean square of 2.30. On their own k-mesh, these sums have 0.25 states per eV and atom at the Fermi level.", "The resistivity times λ is 25.2 × 10⁻¹⁶ Ω m² along b, 55.1 along a and 59.3 along c, with a harmonic mean of 40.2."]}, "run_times": {"this_property": ["r²SCAN single point with band energies, 7 runs (10 atoms, 245 k-points): from 5 s (bands at 77 k-points) to 35 s (bands at 1,201 k-points) on 16 vCPUs, summing to 2.6 min.", "BoltzTraP2, band interpolation and Boltzmann transport, 4 runs (10 atoms, 4 bands): from 3 s (77 irreducible k-points) to 7 s (1,201 irreducible k-points) on 4 vCPUs (AMD EPYC), summing to 16 s.", "Together these used 43 vCPU-minutes."]}}